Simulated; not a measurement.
{"formula": "In2Te2S", "space_group": "Imm2", "property": "dielectric response", "method": {"name": "r²SCAN perturbation theory for the field, and r²SCAN+rVV10 finite displacements for the vibrations, at 0 K", "program": "dft", "known_error": "In our tests against measurements, in r²SCAN, electronic permittivities of main-group and closed-shell compounds were typically 4% too high (65 crystals), and static ones under 20 were 4% off (85, mostly measured at room temperature)."}, "notes": ["In our tests on crystals that have gaps under 1.5 eV and no Pb or Bi, the electronic permittivity was up to 40% off.", "The indices and the reflectance, at normal incidence, hold well below the gap and above the vibrations, and the polarisability is by Clausius and Mossotti's relation. A single permittivity is a mean over directions, and the single index and the reflectance follow from the mean electronic permittivity. The principal indices are listed lowest first, and the birefringence is their spread.", "Tensors have x along a and y in the plane of a and b, and a Born tensor is that of the atom at its site's listed position, with a row for each direction of the field.", "The listed frequencies are harmonic, at Γ and transverse, with each degenerate set given once. Stability away from Γ wasn't calculated.", "The static permittivity is for a cell that keeps its shape, so it leaves out any part from a piezoelectric strain.", "The values leave out spin–orbit coupling.", "The remaining notes are on the crystal's structure and ground state.", "The gap in r²SCAN+rVV10 is typically 20 to 30% too narrow, by our tests.", "With spin–orbit coupling a gap in r²SCAN+rVV10 is usually too narrow, so it needn't be nearer the real one than the gap without."], "caution": "Some of these results are doubtful; see the notes after them.", "values": {"static_permittivity": 12.5, "electronic_permittivity": 7.79, "ionic_permittivity": 4.68, "refractive_index": 2.79, "principal_refractive_indices": [2.665, 2.821, 2.88], "birefringence": 0.215, "reflectance_below_the_gap": 0.223, "electronic_polarisability_Å3_per_formula_unit": 27.1, "static_permittivity_tensor": [[17.0, 0, 0], [0, 10.6, 0], [0, 0, 9.82]], "electronic_permittivity_tensor": [[7.96, 0, 0], [0, 8.3, 0], [0, 0, 7.1]], "born_charges_e": [{"site": "In", "mean": 2.83, "tensor": [[3.01, 0, 0], [0, 2.92, -0.62], [0, 0.7, 2.56]]}, {"site": "Te", "mean": -1.71, "tensor": [[-2.41, 0, 0], [0, -1.18, -0.7], [0, -0.56, -1.53]]}, {"site": "S", "mean": -2.25, "tensor": [[-1.2, 0, 0], [0, -3.49, 0], [0, 0, -2.07]]}], "infrared_active_frequencies_cm-1": [63, 65, 87, 125, 141, 149, 163, 164, 306, 333], "permittivity_that_each_adds": [1.92, 0.02, 0.23, 0.0, 1.09, 0.1, 0.22, 0.52, 0.15, 0.44], "other_optical_frequencies_cm-1": [47, 145], "highest_polar_longitudinal_frequency_cm-1": 359}, "structure": {"cell": {"a": 4.362, "b": 12.73, "c": 5.889}, "sites": [["In", "4d", 0, 0.1507, 0], ["Te", "4d", 0, 0.3532, 0.1906], ["S", "2a", 0, 0, 0.2505]], "relaxed_in": "r²SCAN+rVV10", "starting_structure": "a calculated one, made by putting other elements into a structure from the Materials Project or the Crystallography Open Database and relaxing it with the learned potential PET-OMat"}, "ground_state": {"method": "r²SCAN+rVV10", "program": "dft", "energy_above_hull_meV_per_atom": 45, "magnetic_order": "none"}, "notes_on_the_results": {"notes": ["The least direct gap is only 1.46 eV in r²SCAN, whose gaps are usually too narrow, so the electronic permittivity and the figures that follow from it may be too large. In our tests r²SCAN's ε∞ was 7% above measurement in GaAs, but 29% in Cu₂O, whose band edge has d states.", "Of the 4.68 that the ions add to the mean permittivity, 1.92 comes from the vibration at 63 cm⁻¹ (kinetic energy 92% S), 1.09 from that at 141 cm⁻¹ (50% Te and 49% In) and 0.52 from that at 164 cm⁻¹ (53% Te and 47% In). The polar vibrations' mean frequency, weighted by what each adds and taken over inverse squares, is 88 cm⁻¹.", "The lowest optical vibration's kinetic energy is 61% In and 39% Te, and the highest one's 85% S and 15% In."]}, "run_times": {"this_property": ["r²SCAN+rVV10 finite-difference Γ-point phonons with their ground state (5 atoms, 144 k-points): 34 s on 16 vCPUs (AMD EPYC).", "r²SCAN DFPT permittivity and Born charges with their ground state (5 atoms, 144 k-points, 576-point k-mesh for the density and further k-points of its own for the field's response): 40 s on 16 vCPUs (AMD EPYC).", "Together these used 20 vCPU-minutes."]}}